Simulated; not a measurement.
{"formula": "EuAu2Si2", "space_group": "I4/mmm", "property": "magnetic ordering temperature, exchange couplings and magnons", "method": {"name": "r²SCAN+U (U = 5.4 eV on Eu) linear response, with a classical Monte Carlo", "program": "The DFT code and UppASD 6.0.2"}, "notes": ["These values belong to the calculated collinear order, which may well not be the real one, and another order would have others.", "The spins are turned slightly, with all the electrons free to relax, and the energy is mapped on E = −Σ J e·e over pairs of unit vectors, so a positive J favours parallel spins.", "The model leaves out anisotropy, which can hold a collinear order against a small gain.", "The Curie–Weiss temperature is much rougher than an ordering temperature, and can have the wrong sign where couplings compete.", "A coupling's neighbours are the number of such pairs that an atom of its first site has, on average.", "The values leave out spin–orbit coupling.", "The remaining notes are on the crystal's structure and ground state.", "r²SCAN puts Eu's filled 4f levels too high, which narrows the gap of a compound of divalent Eu or closes it, and its volume can be 5% too small.", "r²SCAN can choose the wrong magnetic order in a metal."], "caution": "Some of these results are doubtful; see the notes after them.", "structure": {"cell": {"a": 4.353, "c": 10.139}, "sites": [["Eu", "2a", 0, 0, 0], ["Au", "4d", 0, 0.5, 0.25], ["Si", "4e", 0, 0, 0.385]], "relaxed_in": "r²SCAN", "starting_structure": "a measured one from the Crystallography Open Database"}, "values": {"neel_temperature_K": null, "mean_field_temperature_K": null, "curie_weiss_temperature_K": -39, "model_keeps_the_order": false, "magnon_bandwidth_meV": null, "mean_spins_with_what_they_induce_μB": {"Eu": 7.04}, "chief_couplings": [{"pair": "Eu–Eu", "distance_Å": 4.35, "neighbours": 4, "spins": "half opposed", "J_meV": -0.83}, {"pair": "Eu–Eu", "distance_Å": 5.93, "neighbours": 8, "spins": "half opposed", "J_meV": -0.47}, {"pair": "Eu–Eu", "distance_Å": 6.16, "neighbours": 4, "spins": "opposed", "J_meV": -0.76}, {"pair": "Eu–Eu", "distance_Å": 9.73, "neighbours": 8, "spins": "half opposed", "J_meV": 0.05}, {"pair": "Eu–Eu", "distance_Å": 11.03, "neighbours": 8, "spins": "half opposed", "J_meV": -0.04}, {"pair": "Eu–Eu", "distance_Å": 11.86, "neighbours": 8, "spins": "parallel", "J_meV": -0.07}]}, "measured": ["The measured magnetic order is antiferromagnetic, by Mössbauer spectroscopy, at low temperature (quoted by Bi et al., arXiv:1203.3387, 2012).", "The measured Néel temperature is 6.5 K, by Mössbauer spectroscopy (quoted by Bi et al., arXiv:1203.3387, 2012).", "A real order can be non-collinear, or repeat over a longer distance than any of the few arrangements that are calculated.", "Measured: Curie-Weiss temperature -5 K."], "ground_state": {"method": "r²SCAN", "program": "dft", "energy_above_hull_meV_per_atom": 0, "magnetic_order": "antiferromagnetic"}, "notes_on_the_results": {"notes": ["Europium's couplings are weak, so they can be sensitive to the PAW data, to the U, and to the orbitals on which that acts, which here are orthogonalised pseudo-atomic ones.", "In this calculation it is a metal.", "All of one atom's couplings add up to: Eu +2.04 meV. In such a sum each counts as positive where it favours this order. The model fades them out between 12 and 24 Å, and each sum is of the faded ones, though the chief couplings are given whole. Pairs that the crystal's symmetry relates have different couplings in this order, which no Heisenberg model on a rigid lattice would give. The couplings are therefore averaged, and then add up to: Eu +2.17 meV. In the model, parallel spins lie 6.2 meV per spin above this order, with the structure held.", "Cooled in UppASD, the model ends in a spiral or canted state, 0.70 meV per spin below this order. That gain is 39.2% of the cooled state's energy. In that state the Eu–Eu pairs at 5.93 Å that are parallel in this order have a mean cosine of −0.31, and the Eu–Eu pairs at 5.93 Å that are opposed in this order have a mean cosine of −0.28. That is for the averaged couplings. With those that were calculated, a small turn lowers this order's energy markedly, so a canted state or another order may lie lower.", "In a classical Monte Carlo (UppASD) the cooled state orders at 6.9 K, against 14 K in mean field. Since that state isn't the collinear order that was calculated, neither of its temperatures is given as a value. Couplings from small turns may not hold so far from the calculated order, so they suggest only that turning some spins would lower it.", "The response is on a k-mesh of 540 points, with a smearing of 0.1 eV.", "A metal's distant couplings converge slowly. In our test on 142 metals of up to 16 atoms, by the force theorem, a k-mesh 1.5 times as fine, with the couplings faded out by 36 Å, changed the mean-field temperature by a median 1%. It changed those stiffnesses and magnon speeds that we would give as values by a median 3%, and one in ten by over 14%, and it reversed the order's stability against small turns in 9 of the metals.", "The remaining notes are on the crystal's structure and ground state.", "Spin–orbit coupling takes the ground state's density of states at the Fermi level from 0.47 to 0.58 per eV per atom."]}, "run_times": {"this_property": ["r²SCAN+U single point (10 atoms, 100 k-points, spin-polarised, light settings): 11 s on 4 vCPUs (AMD EPYC).", "r²SCAN+U single point with exchange couplings (10 atoms, 540 k-points, spin-polarised): 16 min on 16 vCPUs (Intel Xeon).", "UppASD, classical Heisenberg Monte Carlo temperature scan with the model's ground state (2 spins and 564 couplings per cell, supercells of some thousands of spins): 4.3 min on 2 vCPUs (Intel Xeon).", "Together these used 4.4 vCPU-hours."]}}